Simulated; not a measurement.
{"formula": "Cs4SrSn3Se9", "space_group": "R3", "property": "Mössbauer parameters", "of": {"nucleus": "119Sn"}, "method": {"name": "r²SCAN+rVV10", "program": "dft", "known_error": "In our tests its isomer shifts missed 27 measured ones by 0.12 mm/s on average, and its splittings were typically a quarter off, and too large for tin(II)."}, "notes": ["The parameters are for atoms at rest. Velocities are for the γ ray of 23.87 keV. The splitting has the sign of eQVzz, for the excited level's tabulated quadrupole moment Q of −132 mb (Stone, IAEA, INDC(NDS)-0833, 2021).", "The isomer shift is against CaSnO₃ or SnO₂, from the density at the nucleus by a straight line that is fitted to the measured shifts of 27 sites. How well it ranks similar crystals hasn't been tested.", "Spin–orbit coupling is left out, which can move the gradients at and beside Sn. In our tests it moved some heavy elements' by next to nothing, and Bi's in Bi₂Se₃ by over half.", "Where the asymmetry is near 1, the signs and Vzz's axis say little.", "The remaining notes are on the crystal's structure and ground state.", "The gap in r²SCAN+rVV10 is typically 20 to 30% too narrow, by our tests."], "structure": {"cell": {"a": 14.534, "c": 9.732}, "sites": [["Cs", "3a", 0, 0, 0], ["Cs", "9b", 0.0043, 0.5614, 0.3191], ["Sr", "3a", 0, 0, 0.4622], ["Sn", "9b", 0.0149, 0.4426, 0.9172], ["Se", "9b", 0.0268, 0.4331, 0.6545], ["Se", "9b", 0.0312, 0.8372, 0.2918], ["Se", "9b", 0.1719, 0.0545, 0.6874]], "relaxed_in": "r²SCAN+rVV10", "starting_structure": "a measured one from the Crystallography Open Database"}, "values": {"sites": {"Sn": {"isomer_shift_mm_per_s": 1.54, "quadrupole_splitting_mm_per_s": -0.91, "Vzz_1e21_V_per_m2": 9.83, "asymmetry": 0.85, "Vzz_axis": "at 82° to its shortest bond (to Se)"}}}, "ground_state": {"method": "r²SCAN+rVV10", "program": "dft", "energy_above_hull_meV_per_atom": 0, "magnetic_order": "none"}, "notes_on_the_results": {"notes": ["By Löwdin's projections, Sn's valence shell holds 1.23 s and 2.08 p electrons, of which the p orbital along the axis of Vzz holds 0.67 electrons, and the two across it 0.70 each on average. These counts move charge from anions to cations, so they compare only between sites with like neighbours, and to about 0.03 electron. In our tests an imbalance of under 0.2 electron followed the gradient poorly. In a few test crystals an s electron was worth about +3.6 mm/s of shift, and a p electron −0.4."]}, "run_times": {"this_property": ["r²SCAN+rVV10 single point with electric field gradients (17 atoms, 80 k-points): 19 s on 16 vCPUs (AMD EPYC).", "r²SCAN+rVV10 single point (17 atoms, 80 k-points): 56 s on 16 vCPUs (Intel Xeon).", "Together these used 20 vCPU-minutes."]}}